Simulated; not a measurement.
{"formula": "Sc4RhAl12", "space_group": "Im-3m", "property": "plasma frequency and Fermi velocity", "method": {"name": "r²SCAN", "program": "The DFT code and BoltzTraP2 26.3.1", "known_error": "In our tests on 28 metals, its plasma frequencies missed the measured ones by 13% in the median and were mostly too high, most of all in the magnets Fe and FeSn, at 1.7 and 2.6 times the measured."}, "notes": ["BoltzTraP2 interpolated the bands from 195 irreducible k-points. The sums over the Fermi surface are at 300 K, without spin–orbit coupling. The plasma frequency is Drude's, unscreened. All electrons are taken to have one mean free path λ, which isn't calculated. Correlations that make electrons heavier are left out."], "structure": {"cell": {"a": 8.357}, "sites": [["Sc", "8c", 0.25, 0.25, 0.25], ["Rh", "2a", 0, 0, 0], ["Al", "12d", 0.25, 0, 0.5], ["Al", "12e", 0.2863, 0, 0]], "relaxed_in": "r²SCAN", "starting_structure": "a calculated one from the Alexandria database"}, "values": {"plasma_frequency_eV": 3.37, "rms_fermi_velocity_1e5_m_per_s": 5.31, "resistivity_times_mean_free_path_1e-16_ohm_m2": 24.4}, "ground_state": {"method": "r²SCAN", "program": "dft", "energy_above_hull_meV_per_atom": 44, "magnetic_order": "none"}, "notes_on_the_results": {"notes": ["On their own k-mesh, these sums have 0.26 states per eV and atom at the Fermi level."]}, "run_times": {"this_property": ["r²SCAN single point with band energies (17 atoms, 6×6×6 k-mesh, bands at 20 k-points): 14 s on 4 vCPUs (AMD EPYC).", "r²SCAN single point with band energies, 6 runs (17 atoms, 6×6×6 k-mesh): from 7 s (bands at 35 k-points) to 19 s (bands at 320 k-points) on 16 vCPUs (AMD EPYC), summing to 79 s.", "BoltzTraP2, band interpolation and Boltzmann transport, 4 runs (17 atoms, 5 bands): from 4 s (20 irreducible k-points) to 5 s (195 irreducible k-points) on 4 vCPUs (Intel Xeon), summing to 18 s.", "Together these used 23 vCPU-minutes."]}}